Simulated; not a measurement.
{"formula": "Cu1.917Ag1.083PSe4", "space_group": "Pmn2_1", "property": "random alloy", "of": {"alloy": "(Cu1-xAgx)3PSe4", "x": 0.361}, "method": {"name": "r²SCAN on a special quasirandom cell of 96 atoms, at 0 K and without the entropy of mixing; the gap is HSE06's without spin–orbit coupling, self-consistent on one k-point, plus what a dense mesh adds in the end members, and with degenerate band edges averaged", "program": "The DFT code, and icet 4.0 for the arrangement", "known_error": "In our tests on 80 compounds of Cu or Ag, HSE06 missed the measured gap by 0.35 eV on average, and was usually too narrow."}, "notes": ["A point with no name holds a band edge of an end member, and in the alloy may lie on a valley's slope.", "The gap with spin–orbit coupling is HSE06's, less the 0.02 eV that the coupling takes from the end members' gaps in r²SCAN, in proportion.", "The distances are means over each shared site's 4 nearest atoms.", "Ag is spread evenly over 2 kinds of site, though real atoms may prefer one.", "The formation energy is relative to fcc Ag, fcc Cu, black P (measured enthalpies usually start from red P or else from white P, which lies higher) and trigonal Se.", "Coordinates of k are in the reciprocal axes of the conventional cell."], "structure": {"cell": {"a": 7.807, "b": 6.863, "c": 6.524}, "sites": [[{"Cu": 0.639, "Ag": 0.361}, "2a", 0, 0.1523, 0], [{"Cu": 0.639, "Ag": 0.361}, "4b", 0.2393, 0.315, 0.4686], ["P", "2a", 0, 0.8221, 0.4836], ["Se", "2a", 0, 0.1246, 0.614], ["Se", "2a", 0, 0.8165, 0.138], ["Se", "4b", 0.2363, 0.6606, 0.5944]], "relaxed_in": "r²SCAN", "starting_structure": "one between the relaxed Cu3PSe4 and Ag3PSe4, both begun in the structure of Cu3PSe4, which is a measured one from the Crystallography Open Database"}, "values": {"band_gap_eV": 1.14, "band_gap_with_spin_orbit_eV": 1.12, "gap_type": "direct", "valence_top_at": "Γ", "conduction_bottom_at": "Γ", "gaps_to_the_conduction_edge_at_other_points_eV": {"near k = (0, 0, 0.37)": 1.34}, "bowing_at_this_x_eV": null, "end_members_gaps_in_this_structure_eV": {"Cu3PSe4": 1.07}, "mixing_energy_meV_per_atom": 15.6, "interaction_parameter_eV_per_shared_site": 0.181, "formation_energy_eV_per_atom": -0.174, "density_g_per_cm3": 5.56, "volume_Å3_per_atom": 21.85, "volume_above_vegards_law_percent": 0.3, "mean_nearest_neighbour_distances_Å": {"Cu–Se": 2.42, "Ag–Se": 2.64}}, "ground_state": {"method": "r²SCAN", "program": "dft", "energy_above_hull_meV_per_atom": 19}, "notes_on_the_results": {"notes": ["The bowing has no value, since the end members' structures differ too much. Taken as they stand, the gaps would give 0.42 eV.", "That figure is of the gap at Γ, which is 1.07 eV in Cu3PSe4 and 1.54 in Ag3PSe4.", "In the form that it relaxes to, Ag3PSe4 has a gap of 1.41 eV.", "Ag3PSe4 keeps this space group, but differs much from Cu3PSe4 in its atoms' places or its cell's shape, and the mixing energy and Vegard's law are taken from that form.", "Among measured and predicted phases the hull is of Cu3PSe4 (Pmn2_1), Ag2PSe3 (P2_12_12_1) and CuSe (P-3m1), and lies 3 meV per atom below those end members.", "The structure is the supercell's average, in Cu3PSe4's symmetry, and the atoms lie up to 0.51 Å from its sites. A learned potential took the relaxation's first steps, and DFT finished it."]}, "run_times": {"this_property": ["r²SCAN single point, 5 runs (16 atoms): from 9 s (36 k-points, light settings) to 77 s (120 k-points) on 4 vCPUs (AMD EPYC), summing to 3.2 min.", "r²SCAN relaxation (16 atoms, 72 k-points, 5 steps): 11 s on 16 vCPUs (AMD EPYC).", "r²SCAN single point with band energies (16 atoms, 72 k-points, bands at 95 k-points): 16 s on 16 vCPUs (AMD EPYC).", "r²SCAN single point with band energies (16 atoms, 72 k-points, bands at 4 k-points): 16 s on 4 vCPUs (AMD EPYC).", "The learned potential PET-MAD, first guess at the structure, which DFT may not use (16 atoms): 76 s on 4 vCPUs (AMD EPYC).", "r²SCAN single point, 7 runs (16 atoms): from 31 s (48 k-points) to 47 s (128 k-points) on 4 vCPUs (AMD EPYC), summing to 4.6 min.", "r²SCAN relaxation, 3 runs: from 19 s (16 atoms, 54 k-points, 6 steps) to 3.6 min (96 atoms, 2×2×2 k-mesh, 6 steps) on 16 vCPUs (AMD EPYC), summing to 4.4 min.", "r²SCAN single point with band energies, 2 runs: 30 s (16 atoms, 72 k-points, bands at 94 k-points) and 42 s (96 atoms, 1 k-point, bands at 3 k-points) on 16 vCPUs (AMD EPYC).", "r²SCAN single point with band energies, 3 runs (16 atoms): from 13 s (6 k-points, bands at 3 k-points) to 36 s (72 k-points, bands at 11 k-points) on 4 vCPUs (AMD EPYC), summing to 63 s.", "The learned potential PET-MAD, relaxations of the shaken end members, with the choice of their supercell (96 atoms): 75 s on 4 vCPUs (AMD EPYC).", "HSE06 single point with band energies, 4 runs (16 atoms, bands at 3 k-points): from 35 s (6 k-points) to 57 s (54 k-points) on 16 vCPUs (AMD EPYC), summing to 3.2 min.", "icet and the learned potential PET-MAD, search for a special quasirandom structure, and its relaxation to start DFT from (96 atoms): 80 s on 4 vCPUs (AMD EPYC).", "r²SCAN+SOC single point with band energies, 2 runs (16 atoms, 6 k-points, bands at 3 k-points): 42 to 47 s each on 4 vCPUs (AMD EPYC).", "HSE06 single point with unfolded bands (96 atoms, 1 k-point, bands at 3 k-points): 41 min on 32 vCPUs (AMD EPYC).", "Together these used 25 vCPU-hours.", "Its runs, timed or not, include those on its pure end members."]}}